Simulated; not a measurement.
{"formula": "BiOI", "space_group": "P4/nmm", "property": "the electronic and static permittivities, Born charges and optical vibrations at Γ", "method": {"name": "the dielectric response, starting from the crystal as relaxed in r²SCAN+rVV10", "program": "our DFT code", "run_in": "r²SCAN+rVV10", "as_run": ["Our DFT code calculated the response to a field by perturbation theory in r²SCAN, and the vibrations at Γ from displacements in r²SCAN+rVV10, for the relaxed crystal."], "by_quantity": ["birefringence: r²SCAN, of the electrons alone, at long wavelengths; in size", "electronic permittivity: r²SCAN", "refractive index: r²SCAN, of the electrons alone, at long wavelengths"], "in_general": "Perturbation theory gives the electronic permittivity and, except in most magnets, the Born charges. Where it can't take the ground state's functional, another stands in. Harmonic vibrations give the ions' part. Against measurements, r²SCAN's electronic permittivity was typically 5% off (HSE06's 2%), at worst 31% high or 66% low, and the top frequency 3%. Across 120 crystals, r²SCAN's static permittivity was typically 4% off below 20, and 21% above. Our DFT code gives the electrons' response and force constants. A repeat uses VASP. Our own scripts take slopes where runs give only forces or Berry phases, impose symmetry and sum rules, find the modes, and apply Gonze and Lee's formulas."}, "notes": ["Our DFT code calculated the response to a field by perturbation theory in r²SCAN, and the vibrations at Γ from displacements in r²SCAN+rVV10, for the relaxed crystal."], "values": {"electronic_permittivity": "6.98 (in r²SCAN)", "static_permittivity": 54.8, "refractive_index": "2.643 (in r²SCAN)", "birefringence": "0.443 (in r²SCAN)", "lowest_optical_vibration_at_Γ_in_cm⁻¹": 46, "highest_vibration_at_Γ_without_the_longitudinal_shift_in_cm⁻¹": 448, "highest_vibration_at_Γ_with_the_longitudinal_shift_in_cm⁻¹": 497}, "structure": {"origin_choice": 2, "cell": {"a": 3.99, "c": 9.239}, "sites": [["Bi", "2c", 0.25, 0.25, 0.1319], ["O", "2a", 0.75, 0.25, 0], ["I", "2c", 0.25, 0.25, 0.6689]], "relaxed_in": "r²SCAN+rVV10", "starting_structure": "a measured one from the Crystallography Open Database"}, "notes_on_the_results": {"notes": ["Electronic permittivity ε∞, with the ions held: 7.74 in the plane of a and b and 5.47 along c, with a mean of 6.98. Well below the gap and above the vibrations, the mean gives a refractive index of 2.643, and the birefringence is 0.443, with the lower index for a field along c.", "Born charges in e, as means over directions: Bi +5.11 (principal values +3.33, +6.00 and +6.00), O −3.36 (principal values −3.88, −3.88 and −2.33), I −1.75 (principal values −2.12, −2.12 and −1.00).", "Static permittivity, with the ions free and the cell held: 78.0 in the plane of a and b and 8.43 along c, with a mean of 54.8. Of the 47.8 that the ions add to the mean, 39.8 comes from the vibration at 46 cm⁻¹ (kinetic energy 61% I and 38% Bi) and 7.03 from that at 246 cm⁻¹ (95% O). The polar vibrations' mean frequency, weighted by what each adds and taken over inverse squares, is 51 cm⁻¹.", "Optical vibrations at Γ, without the longitudinal shift, in cm⁻¹: 46* (×2), 59 (×2), 65 (×2), 90, 96*, 155, 246* (×2), 366, 402 (×2), 448*. Those marked * are infrared-active. The lowest one's kinetic energy is 61% I and 38% Bi, and the highest one's 95% O. With the field that a long polar wave brings, the highest frequency in any direction is 497 cm⁻¹."]}, "run_times": {"this_calculation": ["Our DFT code, r²SCAN+rVV10 finite-difference Γ-point phonons with their ground state (6 atoms, 100 k-points): 25 s on 16 vCPUs (Intel Xeon).", "Our DFT code, r²SCAN DFPT permittivity and Born charges with their ground state (6 atoms, 100 k-points, further k-points of its own for the field's response): 31 s on 4 vCPUs (AMD EPYC).", "Together these used 8.7 vCPU-minutes."]}}